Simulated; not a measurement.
{"formula": "NiMnTi2O6", "space_group": "R3", "property": "infrared spectrum", "method": {"name": "r²SCAN+U (U = 2.4 eV on Ni, 1.7 eV on Mn and 1.4 eV on Ti), from the harmonic vibrations at Γ and the Born charges, with those charges from Berry phases, and with the electronic permittivity in HSE06", "program": "dft", "known_error": "In our tests of r²SCAN on 200 measured infrared and Raman lines of 41 crystals, half of the frequencies were within 1.6% and nine in ten within 7%, soft ones worst, but no intensity was compared with a measurement; none of those tests was on a magnet."}, "notes": ["In our tests HSE06's electronic permittivity was 5% below the measured one in MnO, and 7 to 25% below PBEsol+U's in four oxides.", "By symmetry, the optical modes are 9A + 9E, seen in both Raman and infrared spectra.", "Only a few kinds of bond are examined in naming a mode's motion, so it may also stretch others.", "The lines are at their harmonic, transverse frequencies. Stability away from Γ wasn't calculated. Intensities are areas, averaged over directions and for a mole of the formula as it's written. A relative one has the largest as 100. Brackets give the direction of the field that is absorbed. Only the main shares of the kinetic energy are given.", "The remaining notes are on the crystal's structure and ground state.", "In our tests on oxides, the gap in r²SCAN with a U missed measured ones by 0.5 eV on average, and was about as often too wide as too narrow.", "r²SCAN+U can choose the wrong magnetic order, or give one to a crystal that really has none."], "caution": "Some of these results are doubtful; see the notes after them.", "structure": {"cell": {"a": 5.096, "c": 14.015}, "sites": [["Ni", "3a", 0, 0, 0], ["Mn", "3a", 0, 0, 0.2896], ["Ti", "3a", 0, 0, 0.5016], ["Ti", "3a", 0, 0, 0.7933], ["O", "9b", 0.0132, 0.3169, 0.4046], ["O", "9b", 0.0505, 0.6993, 0.562]], "relaxed_in": "r²SCAN+U (U = 2.4 eV on Ni, 1.7 eV on Mn and 1.4 eV on Ti)", "starting_structure": "a calculated one from the Alexandria database"}, "values": {"infrared_active_lines": 18, "strongest_line_cm-1": 297, "its_intensity_km_per_mol": 3216, "total_intensity_km_per_mol": 11681, "highest_polar_longitudinal_frequency_cm-1": 773, "lines": [{"frequency_cm-1": 172, "symmetry": "A (∥ c)", "relative_intensity": 1, "raman_active": true, "kinetic_energy": "Mn 56%, Ni 28%"}, {"frequency_cm-1": 211, "symmetry": "E (⊥ c)", "relative_intensity": 4, "raman_active": true, "kinetic_energy": "Mn 69%"}, {"frequency_cm-1": 231, "symmetry": "E (⊥ c)", "relative_intensity": 0, "raman_active": true, "kinetic_energy": "Ni 59%, Ti 30%"}, {"frequency_cm-1": 243, "symmetry": "A (∥ c)", "relative_intensity": 0, "raman_active": true, "kinetic_energy": "Ti 86%"}, {"frequency_cm-1": 260, "symmetry": "A (∥ c)", "relative_intensity": 24, "raman_active": true, "kinetic_energy": "Ni 45%, O 40%"}, {"frequency_cm-1": 275, "symmetry": "E (⊥ c)", "relative_intensity": 14, "raman_active": true, "kinetic_energy": "O 93%"}, {"frequency_cm-1": 297, "symmetry": "E (⊥ c)", "relative_intensity": 100, "raman_active": true, "kinetic_energy": "O 77%, Ti 16%", "motion": "stretches Ti–O"}, {"frequency_cm-1": 339, "symmetry": "E (⊥ c)", "relative_intensity": 6, "raman_active": true, "kinetic_energy": "Ti 52%, O 44%", "motion": "stretches Ti–O"}, {"frequency_cm-1": 372, "symmetry": "A (∥ c)", "relative_intensity": 0, "raman_active": true, "kinetic_energy": "O 86%"}, {"frequency_cm-1": 380, "symmetry": "A (∥ c)", "relative_intensity": 0, "raman_active": true, "kinetic_energy": "O 79%"}, {"frequency_cm-1": 421, "symmetry": "E (⊥ c)", "relative_intensity": 57, "raman_active": true, "kinetic_energy": "O 91%"}, {"frequency_cm-1": 467, "symmetry": "E (⊥ c)", "relative_intensity": 7, "raman_active": true, "kinetic_energy": "O 72%, Ti 25%"}, {"frequency_cm-1": 471, "symmetry": "A (∥ c)", "relative_intensity": 6, "raman_active": true, "kinetic_energy": "O 94%", "motion": "stretches Ti–O"}, {"frequency_cm-1": 493, "symmetry": "A (∥ c)", "relative_intensity": 35, "raman_active": true, "kinetic_energy": "O 70%, Ti 30%", "motion": "stretches Ti–O"}, {"frequency_cm-1": 528, "symmetry": "E (⊥ c)", "relative_intensity": 95, "raman_active": true, "kinetic_energy": "O 87%", "motion": "stretches Ti–O"}, {"frequency_cm-1": 606, "symmetry": "E (⊥ c)", "relative_intensity": 0, "raman_active": true, "kinetic_energy": "O 87%", "motion": "stretches Ti–O"}, {"frequency_cm-1": 671, "symmetry": "A (∥ c)", "relative_intensity": 8, "raman_active": true, "kinetic_energy": "O 96%", "motion": "stretches Ti–O"}, {"frequency_cm-1": 695, "symmetry": "A (∥ c)", "relative_intensity": 4, "raman_active": true, "kinetic_energy": "O 98%", "motion": "stretches Ti–O"}]}, "ground_state": {"method": "r²SCAN+U", "program": "dft", "energy_above_hull_meV_per_atom": 4, "magnetic_order": "antiferromagnetic"}, "notes_on_the_results": {"notes": ["The second strongest line, at 528 cm⁻¹, is 95% as strong as the strongest, so a small error could make them change places.", "The Born charges, as means over directions and each element's atoms, are 2.33 for Ni, 2.57 for Mn, 5.04 for Ti and −2.50 for O. A line's dipole needn't follow from the mean Born charges, since their principal values run from 3.57 to 5.84 for Ti and from −3.77 to −1.35 for O."]}, "run_times": {"this_property": ["r²SCAN+U finite-difference Γ-point phonons with their ground state (20 atoms, 81 k-points, spin-polarised): 8.7 min on 16 vCPUs (Intel Xeon).", "r²SCAN+U single point with Berry-phase polarisation, 21 runs (20 atoms, 6×6×6 k-mesh, spin-polarised): 31 s to 2.3 min each on 16 vCPUs, summing to 28 min.", "HSE06 single point (20 atoms, 25 k-points, spin-polarised): 31 s on 16 vCPUs (Intel Xeon).", "HSE06 DFPT permittivity and Born charges with their ground state (20 atoms, 25 k-points, further k-points of its own for the field's response, spin-polarised): 3.3 min on 32 vCPUs (Intel Xeon).", "Together these used 12 vCPU-hours."]}}